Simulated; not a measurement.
{"formula": "PbInSe2Br", "space_group": "P2_1/m", "property": "effective masses", "method": {"name": "r²SCAN+rVV10 without spin–orbit coupling or phonons, as the bare bands' conductivity masses, averaged over each edge's carriers at 300 K", "program": "The DFT code and BoltzTraP2 26.3.1", "known_error": "In our tests against HSE06 with spin–orbit coupling, r²SCAN's mean masses were 8% off for the electrons of 12 semiconductors and 13% off for the holes of nine, which were mostly too light."}, "notes": ["The layers lie in the bc plane.", "A carrier's mass is the harmonic mean over directions.", "The distance to the next band is the least at one k-point, among the states within 0.1 eV of the edge.", "Spin–orbit coupling on its heavy atoms can change the masses markedly.", "Coordinates of k are in the reciprocal axes of the conventional cell."], "caution": "The crystal's structure or ground state is in some doubt; see the notes after the results.", "structure": {"cell": {"a": 6.434, "b": 5.83, "c": 8.206, "beta": 97.36}, "sites": [["Pb", "2e", 0.255, 0.25, 0.4092], ["In", "2e", 0.0782, 0.25, 0.8526], ["Se", "2e", 0.8726, 0.25, 0.5606], ["Se", "2e", 0.933, 0.25, 0.1288], ["Br", "2e", 0.4661, 0.25, 0.8057]], "relaxed_in": "r²SCAN+rVV10", "starting_structure": "a calculated one from the Alexandria database"}, "values": {"electron_mass_mₑ": 0.4, "electron_masses_by_direction_mₑ": {"at 9° from c": 0.21, "at 9° from the normal to the bc plane": 0.6, "along b": 0.92}, "electron_mass_within_layers_mₑ": 0.35, "electron_density_of_states_mass_mₑ": 0.76, "effective_density_of_conduction_states_at_300_K_per_cm3": 1.7e+19, "conduction_bottom_at": "near k = (0.26, 0, 0.04)", "distance_to_the_next_conduction_band_eV": 0.4, "hole_mass_mₑ": 0.48, "hole_masses_by_direction_mₑ": {"along b": 0.17, "at 14° from the normal to the ab plane": 4.0, "at 14° from a": 5.2}, "hole_mass_within_layers_mₑ": 0.33, "hole_density_of_states_mass_mₑ": 2.2, "effective_density_of_valence_states_at_300_K_per_cm3": 7.9e+19, "valence_top_at": "near k = (0, 0.37, 0.5)", "distance_to_the_next_valence_band_eV": 0.12}, "ground_state": {"method": "r²SCAN+rVV10", "program": "dft", "energy_above_hull_meV_per_atom": 72, "magnetic_order": "none"}, "notes_on_the_results": {"notes": ["The remaining notes are on the crystal's structure and ground state.", "Spin–orbit coupling narrows the gap in r²SCAN+rVV10 little, if at all. In our tests on such compounds of Pb, Bi or Po, that gap was typically 20 to 30% narrower than HSE06's, which may itself be too wide."]}, "run_times": {"this_property": ["r²SCAN+rVV10 single point with band energies, 6 runs (10 atoms, 36 k-points): from 6 s (bands at 55 k-points) to 62 s (bands at 320 k-points) on 16 vCPUs, summing to 2.1 min.", "r²SCAN+rVV10 single point with band energies (10 atoms, 36 k-points, bands at 1 k-point): 10 s on 4 vCPUs (Intel Xeon).", "BoltzTraP2, band interpolation and Boltzmann transport (10 atoms, 4 bands, 817 irreducible k-points): 41 s on 4 vCPUs (AMD EPYC).", "Together these used 37 vCPU-minutes."]}}